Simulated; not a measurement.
{"formula": "K2NbBr6", "space_group": "I4/mmm", "property": "effective masses", "method": {"name": "r²SCAN+rVV10 without spin–orbit coupling or phonons, as the bare bands' conductivity masses, averaged over each edge's carriers at 300 K", "program": "The DFT code and BoltzTraP2 26.3.1", "known_error": "We have no test on magnets, whose masses depend strongly on the functional."}, "notes": ["A carrier's mass is the harmonic mean over directions.", "The distance to the next band is the least at one k-point, among the states within 0.1 eV of the edge.", "A density-of-states mass is that of one band with both spins which would hold as many carriers.", "The moments are held in their order, which a real crystal may have lost at 300 K. Another order, even of nearly the same energy, can halve or double a heavy mass.", "Values are capped at 50 mₑ. A heavier mass is only rough, and the interpolation's noise can make it far too light.", "Coordinates of k are in the reciprocal axes of the conventional cell.", "The remaining notes are on the crystal's structure and ground state.", "Without a U, the gap in r²SCAN+rVV10 of a compound with moments on an open d shell can be several times too narrow.", "r²SCAN+rVV10 can choose the wrong magnetic order, or give one to a crystal that really has none."], "caution": "Some of these results are doubtful; see the notes after them.", "structure": {"cell": {"a": 7.614, "c": 9.696}, "sites": [["K", "4d", 0, 0.5, 0.25], ["Nb", "2a", 0, 0, 0], ["Br", "4e", 0, 0, 0.2598], ["Br", "8h", 0.2416, 0.2416, 0]], "relaxed_in": "r²SCAN+rVV10", "starting_structure": "a calculated one from the Alexandria database"}, "values": {"electron_mass_mₑ": 1.4, "electron_masses_by_direction_mₑ": {"in the ab plane": 1.7, "along c": 0.96}, "electron_density_of_states_mass_mₑ": 3.0, "effective_density_of_conduction_states_at_300_K_per_cm3": 1.3e+20, "conduction_bottom_at": "zone-boundary point k = (0.5, 0.5, 0)", "distance_to_the_next_conduction_band_of_its_spin_eV": 0.0, "distance_to_the_conduction_bottom_of_the_other_spin_eV": 0.46, "hole_mass_mₑ": 2.0, "hole_masses_by_direction_mₑ": {"in the ab plane": 1.3, "along c": "over 50"}, "hole_density_of_states_mass_mₑ": 3.1, "effective_density_of_valence_states_at_300_K_per_cm3": 1.4e+20, "valence_top_at": "zone-boundary point k = (0.5, 0.5, 0)", "distance_to_the_next_valence_band_of_its_spin_eV": 1.57, "distance_to_the_valence_top_of_the_other_spin_eV": 1.67}, "ground_state": {"method": "r²SCAN+rVV10", "program": "dft", "energy_above_hull_meV_per_atom": 12, "magnetic_order": "ferromagnetic", "kind_of_order_is_decided_in_this_method": false}, "notes_on_the_results": {"notes": ["Holes, whose edge lies at the zone-boundary point k = (0.5, 0.5, 0): 1.31 mₑ in the ab plane and 4500 along c, with a harmonic mean of 1.97. Their density-of-states mass, that of one band with both spins which would hold as many carriers as all their valleys do, is 3.14 mₑ. At the edge's own wavevector, the next band of its spin lies 1.68 eV lower. Among the states within 0.1 eV of the edge, that vertical distance falls to about 1.57 eV. The other spin's edge lies about 1.67 eV lower.", "The gap of these bands, 0.17 eV, is well under HSE06's, 1.24, so their edges may be other states than the real ones, or have other shapes.", "The remaining notes are on the crystal's structure and ground state.", "The crystal's relaxation began in space group Fm-3m with 9 atoms in the primitive cell, and didn't keep that symmetry.", "The crystal lies 12 meV per atom above another structure of this formula, one built by analogy with a form of K₂NbCl₆, in space group P4/mnc.", "The magnetic order is undecided, since the lowest states are too close to rank with confidence.", "The gap depends on the order: in r²SCAN+rVV10 and on the same k-points, another state, with opposed spins and no net moment, has a gap that is 0.16 eV wider."]}, "run_times": {"this_property": ["r²SCAN+rVV10 single point with band energies, 6 runs (9 atoms, 5×5×5 k-mesh, spin-polarised): from 7 s (bands at 27 k-points) to 35 s (bands at 247 k-points) on 16 vCPUs, summing to 1.9 min.", "r²SCAN+rVV10 single point with band energies (9 atoms, 5×5×5 k-mesh, bands at 2 k-points, spin-polarised): 17 s on 4 vCPUs (Intel Xeon).", "BoltzTraP2, band interpolation and Boltzmann transport (9 atoms, 5 bands, 429 irreducible k-points): 10 s on 4 vCPUs (Intel Xeon).", "Together these used 32 vCPU-minutes."]}}